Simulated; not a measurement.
{"formula": "Sr3Au4Zn2Al2", "space_group": "P-3m1", "property": "electric field gradients and quadrupole couplings", "method": {"name": "r²SCAN", "program": "dft", "known_error": "These runs use's own PAW data, which differ from the ground state's."}, "notes": ["The gradients are for atoms at rest. Vzz is the tensor's principal value of largest size. A coupling is the size of eQVzz/h, for the isotope's tabulated quadrupole moment Q (Stone, IAEA, INDC(NDS)-0833, 2021). A site's number counts its element's sites in the structure's order.", "Spin–orbit coupling is left out, which can move the gradients at and beside Au. In our tests it moved some heavy elements' by next to nothing, and Bi's in Bi₂Se₃ by over half."], "caution": "Some of these results are doubtful; see the notes after them.", "structure": {"cell": {"a": 4.458, "c": 15.753}, "sites": [["Sr", "1a", 0, 0, 0], ["Sr", "2c", 0, 0, 0.2765], ["Au", "2d", "1/3", "2/3", 0.1344], ["Au", "2d", "1/3", "2/3", 0.5966], ["Zn", "2d", "1/3", "2/3", 0.8612], ["Al", "2d", "1/3", "2/3", 0.4362]], "relaxed_in": "r²SCAN", "starting_structure": "a calculated one from the Alexandria database"}, "values": {"sites": {"Sr1": {"Vzz_1e21_V_per_m2": -3.56, "asymmetry": 0.0, "isotope": "87Sr", "quadrupole_coupling_size_MHz": 26.2, "highest_NQR_line_MHz": 4.37}, "Sr2": {"Vzz_1e21_V_per_m2": -1.82, "asymmetry": 0.0, "isotope": "87Sr", "quadrupole_coupling_size_MHz": 13.4, "highest_NQR_line_MHz": 2.23}, "Au1": {"Vzz_1e21_V_per_m2": 27.0, "asymmetry": 0.0, "Vzz_axis": "along c", "isotope": "197Au", "quadrupole_coupling_size_MHz": 357, "highest_NQR_line_MHz": 179}, "Au2": {"Vzz_1e21_V_per_m2": 10.6, "asymmetry": 0.0, "Vzz_axis": "along c (towards a neighbouring Al)", "isotope": "197Au", "quadrupole_coupling_size_MHz": 140, "highest_NQR_line_MHz": 69.9}, "Zn": {"Vzz_1e21_V_per_m2": 8.3, "asymmetry": 0.0, "isotope": "67Zn", "quadrupole_coupling_size_MHz": 24.5, "highest_NQR_line_MHz": 7.35}, "Al": {"Vzz_1e21_V_per_m2": null}}}, "ground_state": {"method": "r²SCAN", "program": "dft", "energy_above_hull_meV_per_atom": 76, "magnetic_order": "none"}, "notes_on_the_results": {"notes": ["In 10²¹ V/m², Vzz comes out as −0.11 (asymmetry 0.00) at Al. That isn't given as a value, since it changes much with the k-points.", "At Au2, a coarser mesh of k-points changes the gradient by 24%.", "By Löwdin's projections in the DFT code, Au1's d orbitals hold 9.73 electrons, and dxy + dx²−y² − (dxz + dyz)/2 − dz² is −0.01, with z along the axis of Vzz; Au2's d orbitals hold 9.61 electrons, and dxy + dx²−y² − (dxz + dyz)/2 − dz² is +0.01, with z along the axis of Vzz. These counts move charge from anions to cations, so they compare only between sites with like neighbours, and to about 0.03 electron. A positive imbalance makes Vzz more positive, but uneven p orbitals, which aren't counted, often outweigh it.", "The gradient at Au1 and Au2 is less sure than the known error says. Those of linear gold(I) were 11 to 38% too small, and those of square-planar gold(III) up to 1.9 mm/s off, most of all where the measured one is near zero.", "At Sr1, Sr2 and Zn, a coarser mesh of k-points may change the gradient by up to a quarter, or by 0.04 × 10²¹ V/m² where it is small."]}, "run_times": {"this_property": ["r²SCAN single point with electric field gradients (11 atoms, 784 k-points): 38 s on 4 vCPUs (Intel Xeon).", "r²SCAN single point with electric field gradients on a coarser k-mesh as a check (11 atoms, 450 k-points): 62 s on 4 vCPUs (Intel Xeon).", "r²SCAN single point (11 atoms, 450 k-points): 44 s on 4 vCPUs (AMD EPYC).", "Together these used 9.6 vCPU-minutes."]}}